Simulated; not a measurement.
{"formula": "PtS", "space_group": "P4_2/mmc", "property": "the formation energy and the cohesive energy", "method": {"name": "the RPA on formation and cohesion, starting from the crystal as relaxed in r²SCAN", "program": "VASP 6.6.1", "as_run": ["VASP calculated the energy by the RPA, with exact exchange, on r²SCAN's orbitals, for the structure that r²SCAN relaxed, and moved no atom."], "by_quantity": ["formation energy, cohesive energy: RPA"], "in_general": "Exact exchange plus correlation in the random-phase approximation (RPA), on r²SCAN's orbitals, for the relaxed crystal, its elements and most free atoms, without vibrations. It takes metals and magnets. In our tests it missed 41 measured formation enthalpies by 0.05 eV per atom on average, and r²SCAN by 0.07. Twelve light insulators' cohesive energies were 0.1 to 0.4 eV per atom below the measurements in Goldzak et al. (2022). VASP gives the exchange and correlation energies. In a second check, our DFT code repeats them for the crystal and most elements, but no free atom. Our own scripts combine and extrapolate runs with several cutoffs, k-meshes, boxes and frozen cores.", "caveats": ["The error is judged from the changes with the k-mesh and from tests against a second program. The cohesive energy's error also has an allowance for the free atoms, which is largest, and partly a guess, for an open d shell. Both errors leave out the RPA's own error.", "The RPA's orbitals, r²SCAN's and not PBEsol's, were chosen here partly because they matched measured energies and volumes slightly better, in tests that may have included this crystal."]}, "notes": ["VASP calculated the energy by the RPA, with exact exchange, on r²SCAN's orbitals, for the structure that r²SCAN relaxed, and moved no atom.", "The error is judged from the changes with the k-mesh and from tests against a second program. The cohesive energy's error also has an allowance for the free atoms, which is largest, and partly a guess, for an open d shell. Both errors leave out the RPA's own error. Between two forms of one formula the elements cancel, which usually leaves an error of 0.01 to 0.025 eV per atom. The calculations went as far as 48 k-points for PtS."], "structure": {"cell": {"a": 3.495, "c": 6.112}, "sites": [["Pt", "2c", 0, 0.5, 0], ["S", "2e", 0, 0, 0.25]], "relaxed_in": "r²SCAN", "starting_structure": "a measured one from the Crystallography Open Database"}, "values": {"formation_energy_by_the_RPA_in_eV_per_atom": -0.43, "cohesive_energy_by_the_RPA_in_eV_per_atom": 4.59}, "notes_on_the_results": {"notes": ["Formation energy by the RPA: −0.43 ± 0.03 eV per atom, from fcc Pt (space group Fm-3m) and orthorhombic S₈ (space group Fddd), whose energies were found beforehand. That form of S is over our size limit for this set-up of the RPA, so its energy is taken as that of rhombohedral S₆ (space group R-3), less the 40 meV per atom by which r²SCAN+rVV10 puts that above it. Solid Pt and S are as r²SCAN+rVV10 relaxed them.", "r²SCAN itself gives a formation energy of −0.546 eV per atom.", "Cohesive energy by the RPA: 4.59 ± 0.14 eV per atom, from free atoms, without zero-point motion. For comparison, it gives 5.6 ± 0.3 for fcc Pt and 2.73 for orthorhombic S₈, in eV per atom.", "r²SCAN itself gives a cohesive energy of 4.86 eV per atom. All of these leave out spin–orbit coupling, which lowers a free atom of Pt, whose shell is open. That alone would make a measured cohesive energy lower, by up to about 0.28 eV per atom."], "on_the_method": {"uncertainty_of_the_calculation": {"formation energy": "0.03 eV per atom", "cohesive energy": "0.14 eV per atom"}}}, "run_times": {"this_calculation": ["Choice of k-meshes: 2 s on 4 vCPUs (AMD EPYC).", "VASP, r²SCAN ground state, 4 runs (4 atoms): from 11 s (18 k-points) to 33 s (864 k-points) on 16 vCPUs, summing to 71 s.", "VASP, RPA@r²SCAN total energy with its ground state (4 atoms, 18 k-points, 400 eV cutoff, all bands, 267 eV response cutoff): 6.0 min on 16 vCPUs (Intel Xeon).", "VASP, RPA@r²SCAN total energy at reduced cutoffs with its ground state, 3 runs (4 atoms, 320 eV cutoff, bands to 220 eV, 150 eV response cutoff): from 72 s (18 k-points) to 4.5 min (48 k-points) on 16 vCPUs (AMD EPYC), summing to 7.0 min.", "Together these used 3.8 vCPU-hours."]}}